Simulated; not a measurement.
{"formula": "Hg2Ga2I7", "space_group": "P1", "property": "relaxed structure and formation energy", "method": {"name": "r²SCAN+rVV10", "program": "our DFT code", "known_error": "On crystals of molecules or chains in our tests, it missed measured formation enthalpies by 0.07 eV per atom and volumes by 3% on average. Its competing phases and elements may have used any of our builds. Put on one zero, their energies agreed within 0.13 meV per atom in nine of ten, but about one magnetic run in fifty ended in another state."}, "notes": ["The values with spin–orbit coupling rest on a further run, with no atom moved. All the others leave it out. In our tests on six compounds, our DFT code and VASP differed by 0.01 eV per atom on average in the coupling's effect on the formation energy.", "The hull is built from a list of measured and predicted phases of these elements, in the same method. Most of those were relaxed by a learned potential and then loosely by DFT, which in a few left the potential's cell as it was.", "The states at the Fermi level are averaged over about 0.1 eV.", "A label such as Hg1 counts that element's sites, in the structure's order.", "The formation energy is relative to solid Hg, α-Ga and solid I₂.", "Our list of phases has no other structure of this formula, so none was compared."], "caution": "Some of these results are doubtful; see the notes after them.", "structure": {"cell": {"a": 7.972, "b": 7.388, "c": 7.38, "alpha": 95.81, "beta": 83.28, "gamma": 86.12}, "sites": [["Hg", "1a", 0, 0, 0], ["Hg", "1a", 0.2288, 0.7951, 0.1776], ["Ga", "1a", 0.488, 0.2577, 0.7052], ["Ga", "1a", 0.8523, 0.5003, 0.3719], ["I", "1a", 0.1144, 0.393, 0.1312], ["I", "1a", 0.254, 0.0839, 0.5786], ["I", "1a", 0.4299, 0.5979, 0.7314], ["I", "1a", 0.5772, 0.115, 0.9827], ["I", "1a", 0.6386, 0.6646, 0.2055], ["I", "1a", 0.7666, 0.1742, 0.4596], ["I", "1a", 0.9403, 0.6777, 0.6502]], "relaxed_in": "r²SCAN+rVV10", "before_relaxation": {"source": "a calculated one from the Alexandria database", "space_group": "P1", "cell": {"a": 7.69, "b": 7.981, "c": 9.018, "alpha": 86.26, "beta": 81.39, "gamma": 87.97}, "sites": [["Hg", "1a", 0, 0, 0], ["Hg", "1a", 0.248, 0.7304, 0.0348], ["Ga", "1a", 0.4636, 0.2874, 0.6635], ["Ga", "1a", 0.8414, 0.5093, 0.2812], ["I", "1a", 0.0754, 0.3734, 0.0739], ["I", "1a", 0.1817, 0.1466, 0.624], ["I", "1a", 0.4448, 0.6052, 0.6835], ["I", "1a", 0.6085, 0.1228, 0.8699], ["I", "1a", 0.6311, 0.7063, 0.1468], ["I", "1a", 0.6806, 0.2279, 0.3982], ["I", "1a", 0.9979, 0.6584, 0.4594]]}}, "values": {"formation_energy_eV_per_atom": -0.374, "energy_above_hull_meV_per_atom": 82, "cohesive_energy_eV_per_atom": 1.99, "band_gap_eV": 0.0, "states_at_fermi_level_per_eV_per_atom": 0.22, "unenhanced_sommerfeld_coefficient_mJ_per_K2_per_mol_of_atoms": 0.51, "density_g_per_cm3": 5.54, "volume_Å3_per_atom": 38.91, "magnetic_order": "none", "formation_energy_with_spin_orbit_eV_per_atom": -0.356, "band_gap_with_spin_orbit_eV": 0.0, "states_at_fermi_level_with_spin_orbit_per_eV_per_atom": 0.22, "dimensions_of_bonding": 1, "is_polar": true, "nearest_neighbours_Å": {"Ga–I": 2.51, "Hg–Hg": 2.82}, "neighbours": {"Hg1": "1 Hg at 2.82 Å and 3 I (1 at 3.19, 1 at 3.43 and 1 at 3.44 Å) [HgI₃, with angles of 82, 99 and 149°; 2 more I at 3.64 to 3.73 Å]", "Hg2": "1 Hg at 2.82 Å and 4 I at 3.16 to 3.61 Å [HgI₄, all to one side, with angles of 71 to 148°; 1 more I at 4.00 Å]", "Ga1 and Ga2": "4 I at 2.51 to 2.69 Å [GaI₄ tetrahedron, angles 99 to 118°]", "I1": "1 Ga at 2.60 Å and 2 Hg at 3.16 and 3.19 Å", "I2, I3, I4, I5 and I7": "1 Ga at 2.51 to 2.55 Å and 1 Hg at 3.38 to 3.61 Å (Ga–I–Hg 114 to 167°)", "I6": "2 Ga at 2.67 and 2.69 Å (103° apart)"}, "lowest_mixture_of_other_formulas": [{"formula": "HgGaI4", "space_group": "P-1", "share_of_atoms": 0.818, "formation_energy_eV_per_atom": -0.475, "structure_is_by_analogy": true}, {"formula": "GaI2", "space_group": "C2/m", "share_of_atoms": 0.136, "formation_energy_eV_per_atom": -0.499, "structure_is_by_analogy": true}, {"formula": "Hg", "share_of_atoms": 0.045}], "energy_above_that_mixture_meV_per_atom": 82}, "notes_on_the_results": {"notes": ["DFT reaches this structure both by itself and after a learned potential has taken the relaxation's first steps. No distortion of lower symmetry was looked for, except any that an order of spins or orbitals brings, so the crystal may be unstable against one.", "The crystal's relaxation moved far from the starting structure.", "Through its 3 I, Hg1 shares corners with 1 Hg (Hg–I–Hg 169°) and 3 Ga. Through its 4 I, Hg2 shares corners with 1 Hg (Hg–I–Hg 169°) and 4 Ga. Through its 4 I, Ga1 shares corners with 3 Hg and 1 Ga (Ga–I–Ga 103°). Through its 4 I, Ga2 shares corners with 4 Hg and 1 Ga (Ga–I–Ga 103°).", "The strongest bonds, judged by their lengths, form chains, and the shortest contact between those is Hg–I at 3.38 Å.", "The GaI₂ in the mixture lies 15 meV per atom below a measured form, which is in space group R3c (COD 1537330).", "No lower state came from starting with parallel or opposed spins."]}, "run_times": {"relaxation_and_ground_state": ["The learned potential PET-MAD, first guess at the structure, which DFT may not use (11 atoms): 16 s on 4 vCPUs (AMD EPYC).", "Our DFT code, r²SCAN+rVV10 single point, 13 runs: from 12 s (11 atoms, 48 k-points, light settings) to 58 s (22 atoms, 24 k-points, spin-polarised, light settings) on 16 vCPUs (Intel Xeon), summing to 5.5 min.", "Our DFT code, r²SCAN+rVV10 relaxation, 5 runs (11 atoms): from 30 s (40 k-points, 7 steps) to 3.2 min (112 k-points, 6 steps) on 16 vCPUs (Intel Xeon), summing to 6.9 min.", "Our DFT code, r²SCAN+rVV10 single point with band energies (11 atoms, 120 k-points, bands at 319 k-points): 62 s on 16 vCPUs (Intel Xeon).", "Our DFT code, r²SCAN+rVV10 single point with density of states (11 atoms, 48 k-points, 384-point k-mesh for the density of states): 41 s on 16 vCPUs (Intel Xeon).", "Our DFT code, r²SCAN+rVV10+SOC single point with density of states (11 atoms, 48 k-points, 384-point k-mesh for the density of states): 3.9 min on 16 vCPUs (Intel Xeon).", "Together these used 4.8 vCPU-hours."]}}